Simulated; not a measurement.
{"formula": "C40H24CuN6O6", "space_group": "P-1", "property": "orbital make-up of the electronic states", "method": {"name": "r²SCAN+rVV10, with Löwdin's projections of the states", "program": "our DFT code", "known_error": "In our tests on 61 crystals, our DFT code and VASP agreed within 0.05 eV on a centre and 1 point on a share nine times in ten, but another choice of orbitals often changes a share by 10 to 60% of itself, and typically moves a centre by 0.1 eV, or by 0.3 for an early metal's d and 0.7 for a metal's p."}, "notes": ["Our DFT code projects the states on free atoms' orbitals, made orthogonal by Löwdin's method, and our own script averages over energy, so counts and shares are approximate.", "A shell's centre is the mean energy of the middle 80% of its filled states, over all its element's atoms, and its marks are the means around their 10% and 90% points. Its count includes its share of the bonds, so a formally empty shell has one too.", "Energies are from the valence-band top, and states are counted down to −12 eV. A shell may have gaps between its marks, so its centre is a mean and needn't be a level. Weight in a distant band can pull a mark far out, and the centre too.", "The shares of the highest filled and the lowest empty state are means over any states that are degenerate with them. Those within 0.3 eV can differ, since a flatter band nearby can outweigh that state.", "The rest of the states lies in shells that aren't named, such as most elements' outer s, or in no orbital, as between the atoms. Most metals' empty p shells aren't projected on, so their neighbours' counts and shares take in part of that weight.", "The remaining notes are on the crystal's structure and ground state.", "Without a U, the gap in r²SCAN+rVV10 of a compound with moments on an open d shell can be several times too narrow.", "r²SCAN+rVV10 can choose the wrong magnetic order, or give one to a crystal that really has none."], "caution": "Some of these results are doubtful; see the notes after them.", "structure": {"cell": {"a": 8.708, "b": 9.755, "c": 11.667, "alpha": 108.64, "beta": 96.82, "gamma": 115.21}, "sites": [["N", "2i", 0.011, 0.9496, 0.8214], ["N", "2i", 0.1896, 0.2409, 0.0557], ["N", "2i", 0.3795, 0.9402, 0.0939], ["H", "2i", -0.0007, 0.2945, -0.0066], ["H", "2i", 0.01, 0.8486, 0.4736], ["H", "2i", 0.0562, 0.6047, 0.6519], ["H", "2i", 0.1067, 0.8145, 0.2505], ["H", "2i", 0.219, 0.5926, 0.049], ["H", "2i", 0.2516, 0.109, 0.2383], ["H", "2i", 0.2596, 0.4902, 0.4469], ["H", "2i", 0.2745, 0.0039, 0.8641], ["H", "2i", 0.2831, 0.9408, 0.643], ["H", "2i", 0.3971, 0.2086, 0.1235], ["H", "2i", 0.4197, 0.9079, 0.3463], ["H", "2i", 0.4639, 0.2993, 0.846], ["Cu", "1a", 0, 0, 0], ["C", "2i", 0.0037, 0.5991, 0.2934], ["C", "2i", 0.0104, 0.8765, 0.5711], ["C", "2i", 0.0489, 0.5068, 0.348], ["C", "2i", 0.1401, 0.3467, 0.0362], ["C", "2i", 0.1361, 0.1019, 0.2677], ["C", "2i", 0.1406, 0.7435, 0.2932], ["C", "2i", 0.1439, 0.1411, 0.3954], ["C", "2i", 0.1585, 0.964, 0.7892], ["C", "2i", 0.1618, 0.9287, 0.6647], ["C", "2i", 0.1759, 0.4483, 0.7552], ["C", "2i", 0.2249, 0.5596, 0.4029], ["C", "2i", 0.2617, 0.5118, 0.0697], ["C", "2i", 0.3087, 0.196, 0.4806], ["C", "2i", 0.3167, 0.7963, 0.3478], ["C", "2i", 0.3298, 0.4865, 0.7956], ["C", "2i", 0.3605, 0.2968, 0.1107], ["C", "2i", 0.3615, 0.7055, 0.404], ["C", "2i", 0.4391, 0.5719, 0.1276], ["C", "2i", 0.4597, 0.2403, 0.5362], ["C", "2i", 0.4912, 0.463, 0.1498], ["O", "2i", 0.2341, 0.9226, 0.0372], ["O", "2i", 0.4341, 0.8458, 0.0398], ["O", "2i", 0.4647, 0.0517, 0.2036]], "relaxed_in": "r²SCAN+rVV10", "starting_structure": "a measured one from the Crystallography Open Database"}, "values": {"filled_shells": {"N 2p": {"electrons_per_atom": 2.9, "centre_eV": -5.86, "lower_mark_eV": -9.5, "upper_mark_eV": -2.4}, "H 1s": {"electrons_per_atom": 0.7, "centre_eV": -6.37, "lower_mark_eV": -10.5, "upper_mark_eV": -3.8}, "Cu 3d": {"electrons_per_atom": 9.3, "centre_eV": -2.3, "lower_mark_eV": -4.6, "upper_mark_eV": -1.1}, "C 2p": {"electrons_per_atom": 2.8, "centre_eV": -5.14, "lower_mark_eV": -10.0, "upper_mark_eV": -1.4}, "O 2p": {"electrons_per_atom": 4.5, "centre_eV": -3.11, "lower_mark_eV": -8.3, "upper_mark_eV": -0.5}}, "shares_within_0.3_eV_of_the_valence_band_top_percent": {"O 2p": 55, "C 2p": 28, "N 2p": 7, "Cu 3d": 6, "H 1s": 1, "the rest": 3}, "shares_within_0.3_eV_of_the_conduction_band_bottom_percent": {"Cu 3d": 55, "N 2p": 25, "C 2p": 5, "H 1s": 2, "the rest": 12}, "shares_of_the_highest_filled_state_percent": {"C 2p": 59, "N 2p": 18, "Cu 3d": 13, "O 2p": 2, "H 1s": 2, "the rest": 6}, "shares_of_the_lowest_empty_state_percent": {"Cu 3d": 55, "N 2p": 25, "C 2p": 6, "H 1s": 2, "the rest": 12}, "other_spins_edge_below_the_valence_band_top_eV": 0.08, "other_spins_edge_above_the_conduction_band_bottom_eV": 0.69, "top_and_bottom_have_opposite_spins": true}, "ground_state": {"method": "r²SCAN+rVV10", "program": "our DFT code", "energy_above_hull_meV_per_atom": 427, "magnetic_order": "ferromagnetic", "kind_of_order_is_decided_in_this_method": false}, "notes_on_the_results": {"notes": ["What a shell has below the lowest energy that is counted, as in the 2s bands of N, O and F, is left out, so its count can be short. That limit may run through a band here, so the marks and centres of H 1s may depend on it.", "The remaining notes are on the crystal's structure and ground state.", "The magnetic order is undecided, since the lowest states are too close to rank with confidence. The spins lie 8.7 Å or more apart and hardly couple, so they would be paramagnetic at all but the lowest temperatures."]}, "run_times": {"this_property": ["Our DFT code, r²SCAN+rVV10 single point with density of states (77 atoms, 36 k-points, 336-point k-mesh for the density of states, spin-polarised): 10 min on 16 vCPUs (AMD EPYC)."]}}